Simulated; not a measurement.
{"formula": "C14H12Br2O2", "space_group": "C2/c", "property": "refractive index and optical absorption", "method": {"name": "r²SCAN+rVV10 by independent particles, moved to HSE06's gap, without excitons, local fields, phonons or spin–orbit coupling", "program": "dft", "known_error": "In our tests on three crystals of molecules or rare-gas atoms the refractive index was 6 to 9% too high, partly because their relaxed cells are denser than the measured ones."}, "notes": ["Local fields, which are strong in a molecule or a molecular ion, would lower the index most along its bonds, and can halve the birefringence, though they hardly changed a carbonate's.", "The onsets rest on HSE06's gap, which is too narrow in such crystals, and leave out excitons, which lower a real edge and so take back much of that error, or reverse it. In our two tests, that gap lay 0.3 and 0.4 eV above the measured edge of absorption.", "Coordinates of k are in the reciprocal axes of the conventional cell.", "The remaining notes are on the crystal's structure and ground state.", "In a crystal of molecules, the gap in r²SCAN+rVV10 was typically 35 to 45% narrower than by G₀W₀ in our tests."], "values": {"refractive_index_at_long_wavelengths": 1.79, "electronic_permittivity": 3.2, "refractive_index_at_589_nm": 1.83, "refractive_index_at_589_nm_by_polarisation": {"nearly perpendicular to the ab plane": 1.66, "along b": 1.85, "at 3° from a": 1.97}, "birefringence_at_long_wavelengths": 0.276, "birefringence_at_589_nm": 0.309, "abbe_number": 24, "onset_of_direct_absorption_at_1_per_μm_eV": 4.87, "onset_above_band_gap_eV": 0.01, "onset_of_direct_absorption_at_10_per_μm_eV": 4.93, "direct_absorption_at_589_nm_per_μm": 0, "efficiency_of_an_ideal_solar_cell_0.5_μm_thick_by_direct_absorption_percent": 0.0}, "structure": {"cell": {"a": 27.329, "b": 5.689, "c": 8.55, "beta": 103.44}, "sites": [["C", "8f", 0.0256, 0.0029, 0.2327], ["C", "8f", 0.0743, 0.233, 0.0939], ["C", "8f", 0.0783, 0.434, 0.0037], ["C", "8f", 0.1149, 0.0786, 0.1392], ["C", "8f", 0.1233, 0.4814, 0.9615], ["C", "8f", 0.1593, 0.1327, 0.0933], ["C", "8f", 0.1646, 0.3317, 0.0058], ["H", "8f", 0.031, 0.1624, 0.673], ["H", "8f", 0.046, 0.4512, 0.4676], ["H", "8f", 0.0548, 0.0173, 0.3442], ["H", "8f", 0.1129, 0.0793, 0.7077], ["H", "8f", 0.1268, 0.3617, 0.3931], ["H", "8f", 0.1996, 0.3705, 0.9729], ["O", "8f", 0.0291, 0.198, 0.131], ["Br", "8f", 0.2141, 0.0795, 0.6539]], "relaxed_in": "r²SCAN+rVV10", "starting_structure": "a measured one from the Crystallography Open Database"}, "ground_state": {"method": "r²SCAN+rVV10", "program": "dft", "energy_above_hull_meV_per_atom": 233, "magnetic_order": "none"}, "notes_on_the_results": {"notes": ["Every transition is moved up by 0.81 eV, which makes the least direct gap 4.87 eV, as in HSE06. That is also its band gap, to within 0.02 eV.", "The transition across r²SCAN+rVV10's least direct gap, at a point near k = (1, 0.27, 0), is weak: its Kane energy 2|p|²/m is 0.62 eV, as a mean over polarisations. The first transition at that point whose mean Kane energy is 1 eV or more lies 0.24 eV higher. But absorption is strong just above that gap, so the transition across the least direct gap doesn't describe the edge.", "The polarisations' onsets lie close together: their spread, from where one reaches 1 per μm to where all do, is 0.06 eV.", "Up to 12 eV, the mean ε₂, smoothed by 0.1 eV, has 5 peaks, of which the lowest in energy and the most prominent are 4.6 at 5.2 eV, 4.9 at 5.8 eV, 1.8 at 8.7 eV and 3.2 at 11.0 eV.", "The remaining notes are on the crystal's structure and ground state.", "Its volume ends 7% smaller than in the measured structure from which it began. The calculation leaves out thermal and zero-point expansion."]}, "run_times": {"this_property": ["HSE06 single point with band energies (60 atoms, 15 k-points, bands at 7 k-points): 19 s on 32 vCPUs (AMD EPYC).", "r²SCAN+rVV10 single point with independent-particle optics (60 atoms, 30 k-points, 246 bands, k·p interpolation between the k-points): 79 s on 16 vCPUs (Intel Xeon).", "r²SCAN+rVV10 single point with independent-particle optics (60 atoms, 30 k-points, 1 k-point for the optics, 93 empty bands): 21 s on 16 vCPUs (AMD EPYC).", "Together these used 37 vCPU-minutes."]}}